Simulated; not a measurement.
{"formula": "FeRhIr3B3", "space_group": "Pmmm", "property": "Mössbauer parameters", "of": {"nucleus": "193Ir"}, "method": {"name": "r²SCAN", "program": "dft", "known_error": "These runs use the DFT code's usual PAW data, as the ground state did."}, "notes": ["The hyperfine field rests on the calculated magnetic order, leaves out its orbital and dipolar parts, which can be as large, and isn't given as a value. It has hardly been tested at this nucleus, and may be several times off.", "Spin–orbit coupling is left out, which can move the gradients at and beside Ir. In our tests it moved some heavy elements' by next to nothing, and Bi's in Bi₂Se₃ by over half.", "The gradients are those of the magnetic state, whose order, uneven filling of the orbitals or slight distortion can give a site a gradient or an asymmetry that the structure's symmetry forbids.", "Where the asymmetry is near 1, the signs and Vzz's axis say little.", "A range runs over a site's atoms, which the magnetic state makes differ.", "The remaining notes are on the crystal's structure and ground state.", "r²SCAN puts the magnetic metals Cr, Fe and Co too low in energy beside many of their compounds, so one that has been made can seem unstable, most of all where that element is among its competing phases.", "r²SCAN can give a metal moments that are too large, or that the real one lacks, and can choose the wrong order."], "caution": "Some of these results are doubtful; see the notes after them.", "structure": {"cell": {"a": 2.781, "b": 2.823, "c": 23.086}, "sites": [["Fe", "1a", 0, 0, 0], ["Fe", "1d", 0.5, 0, 0.5], ["Rh", "2r", 0, 0.5, 0.4199], ["Ir", "2q", 0, 0, 0.3102], ["Ir", "2s", 0.5, 0, 0.1981], ["Ir", "2t", 0.5, 0.5, 0.0841], ["B", "2q", 0, 0, 0.1227], ["B", "2r", 0, 0.5, 0.242], ["B", "2s", 0.5, 0, 0.3792]], "relaxed_in": "r²SCAN", "starting_structure": "a calculated one, made by putting other elements into a structure from the Materials Project or the Crystallography Open Database and relaxing it with the learned potential PET-OMat"}, "values": {"sites": {"Ir1": {"isomer_shift_mm_per_s": -0.07, "quadrupole_splitting_mm_per_s": 0.66, "Vzz_1e21_V_per_m2": 4.27, "asymmetry": {"from": 0.12, "to": 0.15}, "Vzz_axis": "along c", "contact_hyperfine_field_T": null}, "Ir2": {"isomer_shift_mm_per_s": -0.48, "quadrupole_splitting_mm_per_s": 0.18, "contact_hyperfine_field_T": null}, "Ir3": {"isomer_shift_mm_per_s": -0.19, "quadrupole_splitting_mm_per_s": -1.28, "Vzz_1e21_V_per_m2": -7.48, "asymmetry": {"from": 0.8, "to": 0.83}, "Vzz_axis": "along a", "contact_hyperfine_field_T": null}}, "mean_isomer_shift_mm_per_s": -0.25}, "ground_state": {"method": "r²SCAN", "program": "dft", "energy_above_hull_meV_per_atom": 20, "magnetic_order": "antiferromagnetic", "kind_of_order_is_decided_in_this_method": false}, "notes_on_the_results": {"notes": ["The parameters are for atoms at rest. Velocities are for the γ ray of 73 keV. The splitting has the sign of eQVzz, for the ground level's tabulated quadrupole moment Q of +751 mb (Stone, IAEA, INDC(NDS)-0833, 2021). A site's number counts its element's sites in the structure's order.", "At Ir1, a coarser mesh of k-points changes the quadrupole splitting by 0.10 mm/s.", "At Ir1 the calculation gives a contact hyperfine field of size 7.5 to 11.0 T.", "At Ir2, a coarser mesh of k-points changes the quadrupole splitting by 0.10 mm/s.", "So its gradient, in 10²¹ V/m², isn't given as a value: Vzz = +1.02 to +1.12 along a and η = 0.55 to 0.84.", "At Ir2 the calculation gives a contact hyperfine field of size 4.4 to 6.1 T.", "At Ir3, a coarser mesh of k-points changes the quadrupole splitting by 0.11 mm/s.", "At Ir3 the calculation gives a contact hyperfine field of size 51.2 T.", "By Löwdin's projections in the DFT code, Ir1's d orbitals hold 7.84 electrons, and dxy + dx²−y² − (dxz + dyz)/2 − dz² is +0.17, with z along the axis of Vzz; Ir2's d orbitals hold 7.79 electrons, and dxy + dx²−y² − (dxz + dyz)/2 − dz² is +0.18, with z along the axis of Vzz; Ir3's d orbitals hold 7.91 electrons, and dxy + dx²−y² − (dxz + dyz)/2 − dz² is +0.20, with z along the axis of Vzz. These counts move charge from anions to cations, so they compare only between sites with like neighbours, and to about 0.03 electron. A positive imbalance makes Vzz more positive, but uneven p orbitals, which aren't counted, often outweigh it.", "The isomer shift is against Ir metal, from the density at the nucleus by a straight line that is fitted to the measured shifts of 7 sites. So few sites make the known error itself unsure, and five of them are complex ions, which we calculated in salts of our own choice.", "The remaining notes are on the crystal's structure and ground state.", "The magnetic order is undecided, since the lowest states are too close to rank with confidence."]}, "run_times": {"this_property": ["r²SCAN single point with electric field gradients (32 atoms, 300 k-points, spin-polarised): 9.2 min on 16 vCPUs (Intel Xeon).", "r²SCAN single point with electric field gradients on a coarser k-mesh as a check (32 atoms, 192 k-points, spin-polarised): 2.4 min on 16 vCPUs (Intel Xeon).", "r²SCAN single point (32 atoms, 270 k-points, spin-polarised): 6.4 min on 16 vCPUs (AMD EPYC).", "Together these used 4.8 vCPU-hours."]}}